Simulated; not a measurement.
{"formula": "NaZn2(HPO4)(PO4)", "space_group": "P-1", "property": "Seebeck coefficient against doping and temperature", "of": {"carriers": "holes"}, "method": {"name": "Boltzmann equation at a constant relaxation time, on HSE06's bands with spin–orbit coupling, as our own script fitted them to its levels and r²SCAN's", "program": "The DFT code and BoltzTraP2 26.3.1", "known_error": "In our only tests with gaps over 1 eV in r²SCAN, on three oxides and TiCoSb, whose gaps reach 2.2 eV, it fell short of all 14 measured coefficients, typically by a third. Our checks add no k-points between the lines that a note describes, so a value can occasionally be off by several times what they show, above all where many bands cross near an edge, as in a supercell."}, "notes": ["Each mass is that of one parabolic band with as many holes and the same conductivity or Seebeck coefficient.", "The values without an axis are for grains of all orientations side by side. In so low a symmetry the axes are the conductivity's principal ones, which are found anew at each doping and temperature.", "While one sign of carrier conducts, the coefficient depends on how the relaxation time changes with energy, and not on its length. The second set of values has scattering in proportion to the density of states, which in doped crystals missed measurements by more, nearly always falling short, and sometimes had the wrong sign.", "Doping only moves the Fermi level in the static crystal's bands, which is crude at 10²¹ per cm³. Phonon drag and polarons are left out, and whether the crystal can be so doped or so heated isn't calculated.", "The remaining notes are on the crystal's structure and ground state.", "The gap in r²SCAN is typically 20 to 30% too narrow, by our tests."], "caution": "Some of these results are doubtful; see the notes after them.", "values": {"net_doping_per_cm3": [1e+18, 1e+19, 1e+20, 1e+21], "seebeck_coefficient_microvolt_per_K": {"300 K": [744, 546, 347, 150], "600 K": [802, 604, 405, 208], "900 K": [843, 645, 446, 250]}, "seebeck_coefficient_with_scattering_by_density_of_states_microvolt_per_K": {"300 K": [725, 527, 329, 134], "600 K": [788, 589, 391, 194], "900 K": [832, 634, 436, 240]}, "seebeck_coefficient_by_axis_microvolt_per_K": {"best conducting": {"300 K": [731, 533, 334, 134], "600 K": [792, 594, 397, 216], "900 K": [857, 659, 461, 264]}, "second": {"300 K": [760, 562, 364, 169], "600 K": [810, 611, 411, 195], "900 K": [820, 622, 423, 224]}, "third": {"300 K": [749, 551, 353, 158], "600 K": [814, 616, 418, 222], "900 K": [872, 673, 475, 281]}}, "conductivity_over_relaxation_time_1e18_per_ohm_m_s": {"300 K": [0.0026, 0.026, 0.26, 2.3], "600 K": [0.0017, 0.017, 0.17, 1.5], "900 K": [0.0012, 0.012, 0.12, 1.2]}, "conductivity_over_relaxation_time_by_axis_1e18_per_ohm_m_s": {"best conducting": {"300 K": [0.0042, 0.042, 0.41, 3.5], "600 K": [0.0024, 0.024, 0.24, 2.2], "900 K": [0.0019, 0.019, 0.18, 1.8]}, "second": {"300 K": [0.0031, 0.031, 0.3, 2.8], "600 K": [0.0022, 0.022, 0.22, 2.0], "900 K": [0.0016, 0.016, 0.15, 1.4]}, "third": {"300 K": [0.0006, 0.006, 0.059, 0.53], "600 K": [0.00041, 0.004, 0.04, 0.37], "900 K": [0.00033, 0.0033, 0.033, 0.32]}}, "fermi_level_below_the_valence_band_top_eV": {"300 K": [-0.18, -0.12, -0.06, 0.01], "600 K": [-0.4, -0.28, -0.16, -0.03], "900 K": [-0.64, -0.46, -0.28, -0.1]}, "conductivity_mass_in_electron_masses": {"300 K": [11, 11, 11, 12], "600 K": [17, 17, 17, 19], "900 K": [23, 23, 23, 24]}, "seebeck_mass_in_electron_masses": {"300 K": [7.0, 7.0, 6.9, 6.1], "600 K": [5.4, 5.4, 5.4, 5.1], "900 K": [5.0, 5.0, 5.0, 4.9]}, "highest_power_factor_over_relaxation_time_1e10_W_per_m_K2_s": {"300 K": 5.4, "600 K": 6.5, "900 K": 7.3}, "doping_at_that_power_factor_per_cm3": {"300 K": 7e+20, "600 K": 1e+21, "900 K": 1e+21}, "seebeck_coefficient_at_that_power_factor_microvolt_per_K": {"300 K": 186, "600 K": 208, "900 K": 250}, "gap_of_these_bands_eV": 6.06}, "structure": {"cell": {"a": 5.107, "b": 8.599, "c": 8.774, "alpha": 96.76, "beta": 100.57, "gamma": 106.01}, "sites": [["Na", "2i", 0.0881, 0.3126, 0.3073], ["Zn", "2i", 0.1729, 0.8826, 0.1071], ["Zn", "2i", 0.2759, 0.3874, 0.7386], ["H", "2i", 0.4164, 0.9292, 0.6244], ["P", "2i", 0.3436, 0.7436, 0.4194], ["P", "2i", 0.408, 0.25, 0.06], ["O", "2i", 0.0896, 0.5937, 0.3469], ["O", "2i", 0.2244, 0.1153, 0.1297], ["O", "2i", 0.2258, 0.2376, 0.8911], ["O", "2i", 0.2941, 0.814, 0.5834], ["O", "2i", 0.3078, 0.7719, 0.9487], ["O", "2i", 0.368, 0.8804, 0.3205], ["O", "2i", 0.3881, 0.3049, 0.551], ["O", "2i", 0.4394, 0.4133, 0.1619]], "relaxed_in": "r²SCAN", "starting_structure": "a measured one from the Crystallography Open Database"}, "ground_state": {"method": "r²SCAN", "program": "dft", "energy_above_hull_meV_per_atom": 0, "magnetic_order": "none"}, "notes_on_the_results": {"notes": ["The holes are so heavy that they may hop rather than move in bands, which the calculation assumes.", "The bands are r²SCAN's, corrected by a fit to HSE06's own levels at 38 k-points. Near the edges the fit misses a point that is left out of it by about 3 meV, on average.", "The bands have a gap of 6.06 eV, against a gap of 4.73 eV in r²SCAN with spin–orbit coupling.", "Within 0.3 eV of their top, the valence bands have maxima at a point near k = (−0.35, 0.25, 0.35) (2 valleys), at the zone-boundary point k = (−0.5, 0.5, 0.5) (one valley, 0.07 eV lower), at the zone-boundary point k = (0.5, 0, 0) (one valley, 0.16 eV lower), at the zone-boundary point k = (0.5, 0, 0) (one valley, 0.21 eV lower) and further off at other points. Here k is in the reciprocal axes of the conventional cell. Valleys with a barrier of under 15 meV between them count as one. Where two bands cross, the interpolation can make the crossing look like a valley.", "The sums count the calculated bands' states within 1.2 eV of the band edges, with BoltzTraP2's limit on the Fermi function's argument (fd._FD_XMAX) set to 60. For the second set, our script finds the mean squared velocity at each energy in bins of 0.005 meV, on up to eight randomly shifted k-meshes.", "BoltzTraP2 interpolated the bands from 470 k-points that symmetry leaves distinct, and misses further points near the edges by about 2 meV. The crystal's lattice planes lie up to 8.5 Å apart, so each k-point near a band edge was put on a line of 12 across the zone, at right angles to those planes. As a check, the sums were repeated with lines of half as many, and with a Fourier series that is smoother from one line to the next, each time with other random shifts. That changes the given tables of Seebeck coefficients and conductivities by 2% or less, with a coefficient's size taken as at least 86 μV/K and at most 500.", "The highest power factor is sought among the dopings of 10¹⁷ to 10²¹ per cm³ that give the coefficient the carriers' own sign, and leave the Fermi level within 0.5 eV of the gap. At 600 and 900 K it is still rising at one of those limits."]}, "run_times": {"this_property": ["r²SCAN+SOC single point with band energies, 5 runs (28 atoms, 36 k-points): from 20 s (bands at 7 k-points) to 58 s (bands at 64 k-points) on 16 vCPUs, summing to 3.0 min.", "Gaussian-process model of a hybrid's correction to the bands, 3 runs: 1 to 2 s each on 4 vCPUs (Intel Xeon), summing to 4 s.", "HSE06+SOC single point with band energies, 3 runs (28 atoms, 12 k-points, light settings): from 65 s (bands at 9 k-points) to 93 s (bands at 12 k-points) on 32 vCPUs (AMD EPYC), summing to 3.8 min.", "r²SCAN+SOC single point with band energies, 5 runs (28 atoms, 36 k-points): from 81 s (bands at 70 k-points) to 5.7 min (bands at 71 k-points) on 16 vCPUs (Intel Xeon), summing to 17 min.", "BoltzTraP2, band interpolation and Boltzmann transport, 3 runs (28 atoms, 15 bands): from 20 s (257 irreducible k-points) to 26 s (470 irreducible k-points) on 4 vCPUs (AMD EPYC), summing to 69 s.", "BoltzTraP2, band interpolation and search for valleys (28 atoms, 15 bands, 124 irreducible k-points): 4 s on 4 vCPUs (AMD EPYC).", "Together these used 7.4 vCPU-hours."]}}